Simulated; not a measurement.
{"formula": "Sr2MgPt4Ge3", "space_group": "P-4m2", "property": "electric field gradients and quadrupole couplings", "method": {"name": "r²SCAN", "program": "dft", "known_error": "These runs use's own PAW data, which differ from the ground state's."}, "notes": ["The gradients are for atoms at rest. Vzz is the tensor's principal value of largest size. A coupling is the size of eQVzz/h, for the isotope's tabulated quadrupole moment Q (Stone, IAEA, INDC(NDS)-0833, 2021). A site's number counts its element's sites in the structure's order.", "Spin–orbit coupling is left out, which can move the gradients at and beside Pt. In our tests it moved some heavy elements' by next to nothing, and Bi's in Bi₂Se₃ by over half."], "caution": "Some of these results are doubtful; see the notes after them.", "values": {"sites": {"Sr": {"Vzz_1e21_V_per_m2": 1.98, "asymmetry": 0.52, "isotope": "87Sr", "quadrupole_coupling_size_MHz": 14.6, "highest_NQR_line_MHz": 2.38}, "Mg": {"Vzz_1e21_V_per_m2": 0.7, "asymmetry": 0.0, "isotope": "25Mg", "quadrupole_coupling_size_MHz": 3.37, "highest_NQR_line_MHz": 1.01}, "Pt1": {"Vzz_1e21_V_per_m2": 9.19, "asymmetry": 0.0, "Vzz_axis": "along c"}, "Pt2": {"Vzz_1e21_V_per_m2": 6.68, "asymmetry": 0.0, "Vzz_axis": "along c"}, "Pt3": {"Vzz_1e21_V_per_m2": 27.7, "asymmetry": 0.14, "Vzz_axis": "at right angles to c"}, "Ge1": {"Vzz_1e21_V_per_m2": -2.18, "asymmetry": 0.0, "isotope": "73Ge", "quadrupole_coupling_size_MHz": 10.3, "highest_NQR_line_MHz": 1.72}, "Ge2": {"Vzz_1e21_V_per_m2": -2.36, "asymmetry": 0.24, "isotope": "73Ge", "quadrupole_coupling_size_MHz": 11.2, "highest_NQR_line_MHz": 1.85}}}, "structure": {"cell": {"a": 4.369, "c": 10.451}, "sites": [["Sr", "2g", 0, 0.5, 0.2546], ["Mg", "1a", 0, 0, 0], ["Pt", "1c", 0.5, 0.5, 0.5], ["Pt", "1d", 0, 0, 0.5], ["Pt", "2g", 0, 0.5, 0.8635], ["Ge", "1b", 0.5, 0.5, 0], ["Ge", "2g", 0, 0.5, 0.6244]], "relaxed_in": "r²SCAN", "starting_structure": "a calculated one from the Alexandria database"}, "ground_state": {"method": "r²SCAN", "program": "dft", "energy_above_hull_meV_per_atom": 39, "magnetic_order": "none"}, "notes_on_the_results": {"notes": ["By Löwdin's projections in the DFT code, Pt1's d orbitals hold 9.02 electrons, and dxy + dx²−y² − (dxz + dyz)/2 − dz² is −0.06, with z along the axis of Vzz; Pt2's d orbitals hold 9.02 electrons, and dxy + dx²−y² − (dxz + dyz)/2 − dz² is −0.03, with z along the axis of Vzz; Pt3's d orbitals hold 9.17 electrons, and dxy + dx²−y² − (dxz + dyz)/2 − dz² is −0.11, with z along the axis of Vzz. These counts move charge from anions to cations, so they compare only between sites with like neighbours, and to about 0.03 electron. A positive imbalance makes Vzz more positive, but uneven p orbitals, which aren't counted, often outweigh it.", "The gradient at Pt1, Pt2 and Pt3 is what is left of large parts that cancel.", "At Sr, Mg, Ge1 and Ge2, a coarser mesh of k-points may change the gradient by up to a quarter, or by 0.04 × 10²¹ V/m² where it is small.", "We haven't compared a gradient at Pt1, Pt2 and Pt3 with measurement, so the known error doesn't cover it."]}, "run_times": {"this_property": ["r²SCAN single point with electric field gradients (10 atoms, 1,960 k-points): 2.2 min on 4 vCPUs (Intel Xeon).", "r²SCAN single point with electric field gradients on a coarser k-mesh as a check (10 atoms, 968 k-points): 2.0 min on 4 vCPUs (Intel Xeon).", "r²SCAN single point (10 atoms, 432 k-points): 23 s on 4 vCPUs (AMD EPYC).", "Together these used 18 vCPU-minutes."]}}